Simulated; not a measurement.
{"formula": "Ba2SrWO6", "space_group": "R-3", "property": "core-level shift in X-ray photoemission", "of": {"line": "O 1s", "reference": "IrO₂, in space group 136"}, "method": {"name": "r²SCAN without spin–orbit coupling, with a core electron taken out of one atom in a supercell of 40 atoms, and the valence electrons relaxed (ΔSCF). Our own script subtracts the reference crystal's result", "program": "VASP 6.6.1, with our DFT code and pydefect 0.10.1 for a charged supercell's images", "known_error": "In our tests on 16 lines of oxides with a gap, 11 shifts were 0.4 to 1.5 eV above the measured ones, by 1.1 on average, and the others, which were Ti's and those of the narrow-gap Bi₂O₂Se, were up to 0.8 below them."}, "notes": ["The hole leaves the supercell charged. The screening part includes a correction of +0.58 eV for its periodic images, with the electrons' permittivity of 4.1 that our DFT code gives in r²SCAN.", "Counted from the valence band's top, as the known error's measurements of such crystals are too, a shift tells as much of that top as of the atom's charge. Counted from the Fermi level, as most spectra are, the line would lie higher by up to that top's real distance from the conduction band. The top is r²SCAN's, whose error differs between kinds of state, so a small shift between two crystals with unlike tops may be the functional's.", "A positive shift is a higher binding energy than the reference's. The initial-state part is from the level's depth in the ground state, and the screening part is positive where the hole is screened less well than in the reference. Satellites, vibrations and surfaces are left out.", "The level's depth is from the crystal's own cell, and the screening part from two runs of the supercell with the same settings, with the hole and without. There the hole's atom is a species of its own, and the others may have softer PAW files.", "The reference was calculated at its measured structure.", "The remaining notes are on the crystal's structure and ground state.", "In a wide-gap oxide of Ti, V, Nb, Ta, Mo or W, the gap in r²SCAN is typically 0 to 15% below the measured edge of absorption, by our tests."], "values": {"binding_energy_from_the_valence_band_top_eV": 527.55, "binding_energy_shift_eV": -2.45, "initial_state_part_eV": -3.81, "screening_part_eV": 1.36, "counted_from": "the valence band's top", "reference_counted_from": "the Fermi level"}, "structure": {"cell": {"a": 6.125, "c": 14.634}, "sites": [["Ba", "6c", 0, 0, 0.2525], ["Sr", "3a", 0, 0, 0], ["W", "3b", 0, 0, 0.5], ["O", "18f", 0.0444, 0.4612, 0.2426]], "relaxed_in": "r²SCAN", "starting_structure": "a calculated one from the Materials Project"}, "ground_state": {"method": "r²SCAN", "program": "our DFT code", "energy_above_hull_meV_per_atom": 0, "magnetic_order": "none"}, "run_times": {"this_property": ["Our DFT code, r²SCAN DFPT permittivity and Born charges with their ground state (10 atoms, 4×4×4 k-mesh, further k-points of its own for the field's response): 8 s on 16 vCPUs (AMD EPYC).", "pydefect, image-charge correction: 1 s on 4 vCPUs (AMD EPYC).", "Its runs, timed or not, include those on its reference."]}}